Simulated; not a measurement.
{"formula": "Cu2MnGaTe4", "space_group": "I-42m", "property": "lattice thermal conductivity", "of": {"temperature_K": 600}, "method": {"name": "the phonons' Boltzmann equation with three-phonon, four-phonon and isotope scattering but none by electrons or spins, and wave-like tunnelling between branches, on forces from r²SCAN+rVV10", "program": "The DFT code, phono3py 4.13 and FourPhonon 1.3, with our own scripts for the force constants", "known_error": "In our tests near 300 K, some in PBEsol, crystals that were too anharmonic for this method or had imaginary modes came out at 0.3 to 4 times the measured value."}, "notes": ["The crystal is taken as perfectly ordered, and any mixing of its elements on one kind of site, as in a solid solution, would usually lower the conductivity, and greatly if their masses differ widely.", "The forces are those of the ferromagnetic state that was calculated, at 0 K. Heat that the spins carry is left out, and so is their scattering of phonons. That scattering would lower the lattice's part, above all where the spins are disordered. In r²SCAN+rVV10 the crystal has no gap, or one of under 0.1 eV. Heat that electrons carry, which is most of a good metal's, is left out, and so is their scattering of phonons. In our test, InAs, InSb and black phosphorus, whose calculated gaps are under 0.1 eV, came within 13% of their measured conductivities. Cu, TiC and θ-TaN came within 15% of the lattice's part in published calculations that have that scattering, but W was 4 times as high. Al was about 2 to 3.5 times as high as published even without it. TiN, HfN, TaC and NbC, which were checked for their high values, were 4 to 9 times as high as published lattice parts.", "The supercells' electrons are smeared by 0.2 eV, which weakens any anomaly that comes from the Fermi surface.", "Wavevectors q are in the reciprocal axes of the conventional cell.", "The values leave out spin–orbit coupling.", "The remaining notes are on the crystal's structure and ground state.", "r²SCAN+rVV10 can give a metal moments that are too large, or that the real one lacks, and can choose the wrong order."], "caution": "Some of these results are doubtful; see the notes after them.", "structure": {"cell": {"a": 6.022, "c": 11.95}, "sites": [["Cu", "4d", 0, 0.5, 0.25], ["Mn", "2a", 0, 0, 0], ["Ga", "2b", 0, 0, 0.5], ["Te", "8i", 0.2531, 0.2531, 0.1323]], "relaxed_in": "r²SCAN+rVV10", "starting_structure": "a calculated one from the Alexandria database"}, "values": {"conductivity_W_per_m_K": null}, "ground_state": {"method": "r²SCAN+rVV10", "program": "dft", "energy_above_hull_meV_per_atom": 29, "magnetic_order": "ferromagnetic"}, "notes_on_the_results": {"notes": ["The conductivity isn't settled, since in displacements as large as thermal motion's at 600 K the cubic forces are 32.6% of the harmonic ones, and we trust force constants of the lattice at rest only up to 30%. Its phonons' widths are on average 4.1% of their frequencies. The fitted force constants give no imaginary phonon.", "The solution itself came to 3.19 W/(m K), as a mean over directions. That and the figures below may be far off, and count as no values. In our tests, crystals that were too anharmonic mostly came out at 0.4 to 0.9 times their measured conductivities, but CuI at 4 times. The force constants were fitted to the forces in 140 randomly displaced supercells, without the long-range forces of Born charges, which need a gap.", "By direction, the solution came to 3.21 W/(m K) in the plane of a and b, and 3.15 along c.", "The heat capacity is 1.51 MJ/(m³ K). In displacements as large as classical thermal motion's, the cubic forces are 33% of the harmonic ones. The strongest bonds set that figure, which says little of a loosely held atom. Over all the modes, most of which carry little heat, the phonons' widths are on average 4.1% of their frequencies, and would be 1.2% without four-phonon scattering. Four-phonon collisions make 31% of the scattering of those that carry the heat.", "Half of the heat is carried by phonons below 28 cm⁻¹, and nine tenths below 74, in a spectrum that reaches 215 and whose widest gap runs from 142 to 156. Half is carried by free paths of over 54 nm, in modes that hold 0.99% of the heat capacity. Half is carried by phonons that are faster than 1.7 km/s, and half by those that live longer than 30 ps. These medians follow whichever modes still carry the heat, so more scattering can raise them.", "By frequency, in steps of 10 cm⁻¹ from zero, the shares of the heat are 8, 21, 24, 17, 8, 5, 5, 3, 3 and 2%, with 4% above 100. By branch, counted from the lowest at each wavevector, the first 6 carry 27, 28, 23, 2, 2 and 3%, and the other 18 together 15%.", "These are the 8 modes with the largest shares of the heat on this mesh of 1,210 wavevectors, each with its number of equivalent wavevectors, its frequency, speed and lifetime, and their joint share: branch 3 at q = (1/11, 0, 0), ×4, 17 cm⁻¹, 3.4 km/s, 110 ps, 4.4%; branch 3 at q = (1/11, 0, 1/5), ×8, 27 cm⁻¹, 3.5 km/s, 48 ps, 4.1%; branch 2 at q = (1/11, 0, 0), ×4, 10 cm⁻¹, 1.9 km/s, 260 ps, 3.5%; branch 3 at q = (1/11, 1/11, 0), ×4, 26 cm⁻¹, 3.6 km/s, 69 ps, 2.9%; branch 2 at q = (1/11, 0, 1/5), ×8, 14 cm⁻¹, 1.9 km/s, 100 ps, 2.5%; branch 3 at q = (0, 0, 1/5), ×2, 19 cm⁻¹, 3.4 km/s, 100 ps, 2.4%; branch 3 at q = (1/11, 1/11, 1/5), ×8, 34 cm⁻¹, 3.6 km/s, 28 ps, 2.1%; branch 1 at q = (1/11, 0, 0), ×4, 10 cm⁻¹, 1.9 km/s, 160 ps, 2.0%. The modes nearest Γ also stand for the longer waves that the mesh misses, so their shares, and those of the lowest frequencies, depend on the mesh. The four-phonon rates are sampled at random, so the lifetime and share of a mode that is scattered mostly that way can be far off.", "It would be 51% higher without four-phonon scattering, the same with one isotope of each element, and the same by relaxation times, which treat every collision as resisting the flow. Tunnelling between modes gives 5% of it, or 0.15 W/(m K), which is left out of the shares of the heat above. Our own correction for the longest sound waves, which phono3py's mesh samples poorly, gives 12% of the conductivity. In grains of 100 nm, whose walls scatter every phonon, it is 1.95 W/(m K), or 61% as much. That includes 0.14 W/(m K) of tunnelling, which was calculated again with the walls' scattering added to the modes' widths. Of the heat in those grains, tunnelling aside, half is carried below 37 cm⁻¹ and nine tenths below 88, and the lowest three branches carry 65%. Tunnelling isn't calculated again for the mean values without four-phonon scattering and with one isotope of each element, but is held at 0.15 W/(m K).", "By the fitted force constants, the lowest optical mode at Γ is 53 cm⁻¹, moving the atoms mostly perpendicular to c, with 61% of its kinetic energy on Te, 20% on Cu and 14% on Mn; and the lowest mode of the waves that double the cell, at q = (1/2, 0, 1/2), is 37 cm⁻¹, with 63% of its kinetic energy on Te, 21% on Cu and 14% on Ga. Under 40 cm⁻¹ the fit can be off by tens of cm⁻¹, and can hide a weak instability. A mode can be low because its atoms are heavy, so these shares needn't show which atom is held most loosely.", "At 600 K its phonons are strongly damped. Heat then also shifts their frequencies, which is left out, and can change the value by a third or more.", "A separate calculation of its harmonic spectrum, by frozen waves, found no imaginary mode at its own wavevectors."]}, "run_times": {"this_property": ["Drawing of randomly displaced supercells: 1 s on 4 vCPUs (AMD EPYC).", "r²SCAN+rVV10 single point, 144 runs (spin-polarised): from 24 s (32 atoms, 16 k-points) to 1.7 min (40 atoms, 32 k-points) on 16 vCPUs, summing to 2.1 h.", "phono3py and FourPhonon, phonon Boltzmann transport with three-phonon scattering and randomly sampled four-phonon processes, after a fit of force constants to given forces (8 atoms, 1,210 three-phonon q-points): 2.4 min on 16 vCPUs (Intel Xeon).", "Together these used 34 vCPU-hours."]}}